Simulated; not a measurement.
{"formula": "CrMnFeGe", "space_group": "I-4m2", "property": "orbital make-up of the electronic states", "method": {"name": "r²SCAN, with Löwdin's projections of the states", "program": "our DFT code", "known_error": "In our tests on 61 crystals, our DFT code and VASP agreed within 0.05 eV on a centre and 1 point on a share nine times in ten, but another choice of orbitals often changes a share by 10 to 60% of itself, and typically moves a centre by 0.1 eV, or by 0.3 for an early metal's d and 0.7 for a metal's p."}, "notes": ["Our DFT code projects the states on free atoms' orbitals, made orthogonal by Löwdin's method, and our own script averages over energy, so counts and shares are approximate.", "A shell's centre is the mean energy of the middle 80% of its filled states, over all its element's atoms, and its marks are the means around their 10% and 90% points. Its count includes its share of the bonds, so a formally empty shell has one too.", "Energies are from the Fermi level, and states are counted down to −12 eV, or −17 for Cr 3d, Ge 4s and Ge 4p. A shell may have gaps between its marks, so its centre is a mean and needn't be a level. Weight in a distant band can pull a mark far out, and the centre too.", "Densities of states are of both spins, and are converged to about 5%, except beside narrow peaks and in dips. Those at the Fermi level are averaged over about 0.1 eV, so beside a steep edge they take in its tail.", "The rest of the states lies in shells that aren't named, such as most elements' outer s, or in no orbital, as between the atoms. Most metals' empty p shells aren't projected on, so their neighbours' counts and shares take in part of that weight.", "The remaining notes are on the crystal's structure and ground state.", "r²SCAN puts the magnetic metals Cr, Fe and Co too low in energy beside many of their compounds, so one that has been made can seem unstable, most of all where that element is among its competing phases.", "r²SCAN can give a metal moments that are too large, or that the real one lacks, and can choose the wrong order."], "structure": {"cell": {"a": 3.781, "c": 7.541}, "sites": [["Cr", "2a", 0, 0, 0], ["Mn", "2c", 0, 0.5, 0.25], ["Fe", "2d", 0, 0.5, 0.75], ["Ge", "2b", 0, 0, 0.5]], "relaxed_in": "r²SCAN", "starting_structure": "a calculated one from the Open Quantum Materials Database"}, "values": {"filled_shells": {"Cr 3d": {"electrons_per_atom": 5.0, "centre_eV": -2.46, "lower_mark_eV": -4.7, "upper_mark_eV": -0.6}, "Mn 3d": {"electrons_per_atom": 5.7, "centre_eV": -2.92, "lower_mark_eV": -4.7, "upper_mark_eV": -1.1}, "Fe 3d": {"electrons_per_atom": 6.7, "centre_eV": -2.93, "lower_mark_eV": -4.7, "upper_mark_eV": -0.8}, "Ge 4s": {"electrons_per_atom": 1.4, "centre_eV": -9.68, "lower_mark_eV": -11.0, "upper_mark_eV": -4.0}, "Ge 4p": {"electrons_per_atom": 3.5, "centre_eV": -4.0, "lower_mark_eV": -6.3, "upper_mark_eV": -0.9}}, "states_at_the_fermi_level_per_eV_per_atom": 0.58, "mean_states_per_eV_per_atom_in_ranges_from_the_fermi_level": {"−1.5 to 0 eV": 0.71, "−0.3 to 0 eV": 0.71, "0 to 0.3 eV": 0.58, "0 to 1.5 eV": 0.69}, "shares_at_the_fermi_level_percent": {"Fe 3d": 38, "Cr 3d": 27, "Mn 3d": 20, "Ge 4p": 8, "Ge 4s": 1, "the rest": 6}, "states_at_the_fermi_level_per_eV_per_atom_of_its_element": {"Cr 3d": 0.62, "Mn 3d": 0.46, "Fe 3d": 0.88, "Ge 4s": 0.028, "Ge 4p": 0.19}}, "ground_state": {"method": "r²SCAN", "program": "our DFT code", "energy_above_hull_meV_per_atom": 84, "magnetic_order": "ferrimagnetic"}, "notes_on_the_results": {"notes": ["Within 1.5 eV of the Fermi level the density of states, per eV and atom and averaged over about 0.1 eV, is highest (1.00) at +1.35 eV. Within 1.5 eV of the Fermi level it is lowest (0.50) at −0.75 eV.", "The remaining notes are on the crystal's structure and ground state.", "The crystal's relaxation began in space group F-43m with 4 atoms in the primitive cell, and didn't keep that symmetry."]}, "run_times": {"this_property": ["Our DFT code, r²SCAN single point with density of states (8 atoms, 405 k-points, 2,601-point k-mesh for the density of states, spin-polarised): 5.3 min on 4 vCPUs (Intel Xeon)."]}}